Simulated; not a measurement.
{"material": "Mg(0001) on Ta₂C(01−12) (anti-CdI₂ structure)", "family": "metal films on conducting carbides and nitrides", "design": {"metal": "Mg(0001)", "substrate": "Ta2C(01-12)"}, "interface": "Mg(0001) on Ta₂C(01−12) (anti-CdI₂ structure)", "metal_structure": "hcp", "model": "A clean film on a clean face, at 0 K. It is strained to a common cell with at least six of its atoms to a layer, and never to a smaller one or a multiple of that, even where the two lattices match, so it usually meets the face at many different sites. The work of adhesion is the work to part them, or twice the metal's surface energy if that is less. The contact angle follows from it by the Young–Dupré equation.", "method": "r²SCAN+rVV10 with PAW at 450 eV, in the DFT code. The learned potential PET-MAD searched for the face's reconstruction and the film's placing, and DFT relaxed the lowest that it found, with the ceramic's lower half held and the film's outer layers rigid. There is no dipole correction. Each material's crystal and surface energy, and an insulator's band edges, were calculated once beforehand, and aren't among this design's timed runs.", "check_against_measurements": {"summary": "The work of adhesion was compared with published wetting, mostly read at second hand (Samsonov 1980, Xiao 1996, Nicholas 1998, Frage 2002, and others). Nearly all is of liquid drops, whose works were divided by 0.78, the median ratio of the liquids' measured tensions to the calculated surface energies. Only six pairs on these crystals were scored, too few for a verdict. Changes between Ag, Cu, Co and Ni on TiN were 0.89 J/m² off, against 1.68 for predicting none. The one change of substrate was 2.7 J/m² off, against a single doubtful angle for Co on ZrN, so the least change is supported only for a change of metal. On TiN and TiC, Ag, Cu, Co and Sn came out 0.5 to 1.2 J/m² too high. Pairs that reacted in the laboratory or were disputed were left out, though some are allowed here, such as Co on TiC. The angle was not scored, and the height is unchecked. Those six are all on the rock salt structure. Two that were found later, Cu on Mo₂C and Ag on Ti₂SnC, were missed by 0.1 and 0.2 J/m². The second was calculated to wet fully, so its value is just twice silver's surface energy. The other structures are unchecked, as are films of Sb, Bi and compounds.", "properties": {"work of adhesion": {"bar": "missed, with an error in a change of 1.30 J/m² where at most 0.45 was allowed, on 4 independent changes where 8 were needed", "least_change_taken_as_resolved": "1.5 J/m²"}}}, "caution": "Some of these results are doubtful; see the notes after them.", "work_of_adhesion_J_per_m2": 1.33, "work_to_part_J_per_m2": 2.62, "work_to_part_before_sides_relax_J_per_m2": 3.31, "work_to_part_by_PET_MAD_J_per_m2": 2.44, "given_back_as_sides_relax_J_per_m2": {"film": 0.6, "ceramic": 0.08}, "contact_angle_degrees": 0, "metal_surface_energy_J_per_m2": 0.66, "ceramic_surface_energy_mean_of_both_faces_J_per_m2": 3.46, "first_layer_above_highest_ceramic_atom_angstrom": 1.9, "first_layer_to_nearest_ceramic_atom": {"Mg–Ta": {"least_angstrom": 2.9, "mean_angstrom": 3.03, "film_atoms": 13, "film_atoms_near_the_least": 13, "near_means_within_angstrom": 0.35}, "Mg–C": {"least_angstrom": 2.26, "mean_angstrom": 3.24, "film_atoms": 13, "film_atoms_near_the_least": 5, "near_means_within_angstrom": 0.35}}, "in_the_top_angstrom_of_a_cell_of_the_bare_face": "2 Ta and 1 C", "area_angstrom2": 113.2, "film_principal_strains": [0.0649, -0.0688], "angle_as_laid_between_film_shortest_in_plane_bond_and_face_shortest_repeat_degrees": 9.5, "k_mesh": [3, 2, 1], "crystals": ["Ta₂C is indexed in P-3m1, with a = 3.103 Å, c = 4.933 Å, as DFT relaxed it. It started from the Crystallography Open Database's entry 8101059, which PET-MAD relaxed first."], "structure_relaxed_by_PET_MAD": {"cell_angstrom": [[3.103, 7.295, 0.0], [-12.411, 7.295, 0.0], [0.0, 0.0, 28.741]], "elements": ["Ta", "Ta", "Ta", "Ta", "Ta", "C", "C", "C", "C", "C", "Ta", "Ta", "Ta", "Ta", "Ta", "Ta", "Ta", "Ta", "Ta", "Ta", "C", "C", "C", "C", "C", "Ta", "Ta", "Ta", "Ta", "Ta", "Ta", "Ta", "Ta", "Ta", "Ta", "C", "C", "C", "C", "C", "Ta", "Ta", "Ta", "Ta", "Ta", "Ta", "Ta", "Ta", "Ta", "Ta", "C", "C", "C", "C", "C", "Ta", "Ta", "Ta", "Ta", "Ta", "Ta", "Ta", "Ta", "Ta", "Ta", "C", "C", "C", "C", "C", "Ta", "Ta", "Ta", "Ta", "Ta", "Mg", "Mg", "Mg", "Mg", "Mg", "Mg", "Mg", "Mg", "Mg", "Mg", "Mg", "Mg", "Mg", "Mg", "Mg", "Mg", "Mg", "Mg", "Mg", "Mg", "Mg", "Mg", "Mg", "Mg", "Mg", "Mg", "Mg", "Mg", "Mg", "Mg", "Mg", "Mg", "Mg", "Mg", "Mg", "Mg", "Mg", "Mg", "Mg", "Mg", "Mg", "Mg", "Mg", "Mg", "Mg", "Mg", "Mg", "Mg", "Mg", "Mg", "Mg", "Mg"], "positions_angstrom": [[-7.756, 12.717, 5.5], [-7.756, 5.422, 5.5], [-4.653, 5.422, 5.5], [1.553, 5.422, 5.5], [-1.55, 5.422, 5.5], [-9.307, 11.224, 5.597], [-6.204, 11.224, 5.597], [-6.204, 3.929, 5.597], [0.001, 3.929, 5.597], [-3.102, 3.929, 5.597], [-7.756, 9.789, 6.101], [-4.653, 9.789, 6.101], [-1.55, 9.789, 6.101], [-10.858, 9.789, 6.101], [-1.55, 2.494, 6.101], [-9.308, 7.457, 7.158], [-6.205, 7.457, 7.158], [-3.102, 7.457, 7.158], [0.001, 0.162, 7.158], [0.001, 7.457, 7.158], [-7.756, 13.24, 7.527], [-7.756, 5.945, 7.527], [-4.653, 5.945, 7.527], [1.552, 5.945, 7.527], [-1.551, 5.945, 7.527], [-9.308, 11.744, 7.847], [-6.205, 11.744, 7.847], [-6.205, 4.449, 7.847], [0.001, 4.449, 7.847], [-3.102, 4.449, 7.847], [-7.757, 9.426, 8.99], [-4.654, 9.426, 8.99], [-1.551, 9.426, 8.99], [-10.86, 9.426, 8.99], [-1.551, 2.131, 8.99], [-9.308, 7.919, 9.308], [-6.206, 7.919, 9.308], [-3.103, 7.919, 9.308], [0.0, 0.624, 9.308], [0.0, 7.919, 9.308], [-10.86, 6.42, 9.651], [-7.757, 6.422, 9.65], [-4.654, 6.421, 9.648], [1.551, 6.418, 9.65], [-1.551, 6.418, 9.648], [-9.308, 11.401, 10.799], [-6.209, 11.411, 10.796], [-6.21, 4.109, 10.788], [0.001, 4.098, 10.79], [-3.102, 4.099, 10.785], [-7.756, 9.912, 11.147], [-4.656, 9.918, 11.139], [-1.553, 9.913, 11.14], [-10.858, 9.902, 11.143], [-1.55, 2.607, 11.136], [-9.307, 8.387, 11.478], [-6.2, 8.396, 11.47], [-3.105, 8.396, 11.462], [-0.005, 1.084, 11.477], [-0.004, 8.386, 11.466], [-7.759, 13.393, 12.669], [-7.754, 6.114, 12.648], [-4.655, 6.096, 12.622], [1.547, 6.077, 12.646], [-1.557, 6.082, 12.618], [-9.31, 11.921, 12.974], [-6.198, 11.948, 12.976], [-6.204, 4.646, 12.954], [-0.008, 4.624, 12.963], [-3.104, 4.629, 12.947], [-7.742, 10.455, 13.204], [-4.653, 10.472, 13.212], [-4.656, 3.164, 13.212], [-10.873, 10.434, 13.198], [-1.553, 3.141, 13.215], [-9.333, 8.229, 14.558], [-12.392, 12.333, 15.214], [-6.168, 5.181, 15.207], [-6.289, 8.105, 14.473], [-9.303, 12.217, 15.239], [-9.272, 15.316, 14.501], [-1.536, 2.616, 16.057], [-3.068, 5.125, 15.179], [-3.168, 8.062, 14.405], [-4.78, 10.049, 16.056], [-9.329, 5.234, 15.228], [-0.037, 8.019, 14.427], [-4.708, 2.672, 16.073], [-8.812, 8.223, 17.882], [-10.061, 11.156, 18.034], [-4.255, 4.9, 18.076], [-5.524, 7.651, 17.819], [-6.858, 10.522, 18.064], [-7.872, 13.371, 17.844], [-12.051, 8.89, 18.101], [-0.886, 4.518, 18.194], [-2.087, 7.188, 17.449], [-3.286, 9.855, 18.435], [-7.667, 5.346, 17.997], [-11.048, 14.063, 17.407], [-3.083, 2.028, 18.396], [-10.414, 8.985, 20.678], [-11.608, 11.791, 20.678], [-5.879, 5.618, 20.678], [-7.073, 8.424, 20.678], [-8.266, 11.23, 20.678], [-9.459, 14.036, 20.678], [-1.344, 2.252, 20.678], [-2.538, 5.057, 20.678], [-3.731, 7.863, 20.678], [-4.924, 10.669, 20.678], [-9.221, 6.18, 20.678], [-0.39, 7.302, 20.678], [-4.686, 2.813, 20.678], [-8.902, 7.863, 23.241], [-10.096, 10.669, 23.241], [-4.368, 4.496, 23.241], [-5.561, 7.302, 23.241], [-6.754, 10.108, 23.241], [-7.948, 12.913, 23.241], [-12.244, 8.424, 23.241], [-1.026, 3.935, 23.241], [-2.22, 6.741, 23.241], [-3.413, 9.546, 23.241], [-7.709, 5.057, 23.241], [-11.289, 13.474, 23.241], [-3.174, 1.69, 23.241]]}, "structure_relaxed_by_DFT": {"cell_angstrom": [[3.103, 7.295, 0.0], [-12.411, 7.295, 0.0], [0.0, 0.0, 28.741]], "elements": ["Ta", "Ta", "Ta", "Ta", "Ta", "C", "C", "C", "C", "C", "Ta", "Ta", "Ta", "Ta", "Ta", "Ta", "Ta", "Ta", "Ta", "Ta", "C", "C", "C", "C", "C", "Ta", "Ta", "Ta", "Ta", "Ta", "Ta", "Ta", "Ta", "Ta", "Ta", "C", "C", "C", "C", "C", "Ta", "Ta", "Ta", "Ta", "Ta", "Ta", "Ta", "Ta", "Ta", "Ta", "C", "C", "C", "C", "C", "Ta", "Ta", "Ta", "Ta", "Ta", "Ta", "Ta", "Ta", "Ta", "Ta", "C", "C", "C", "C", "C", "Ta", "Ta", "Ta", "Ta", "Ta", "Mg", "Mg", "Mg", "Mg", "Mg", "Mg", "Mg", "Mg", "Mg", "Mg", "Mg", "Mg", "Mg", "Mg", "Mg", "Mg", "Mg", "Mg", "Mg", "Mg", "Mg", "Mg", "Mg", "Mg", "Mg", "Mg", "Mg", "Mg", "Mg", "Mg", "Mg", "Mg", "Mg", "Mg", "Mg", "Mg", "Mg", "Mg", "Mg", "Mg", "Mg", "Mg", "Mg", "Mg", "Mg", "Mg", "Mg", "Mg", "Mg", "Mg", "Mg", "Mg"], "positions_angstrom": [[-7.756, 12.717, 5.5], [-7.756, 5.422, 5.5], [-4.653, 5.422, 5.5], [1.553, 5.422, 5.5], [-1.55, 5.422, 5.5], [-9.307, 11.224, 5.597], [-6.204, 11.224, 5.597], [-6.204, 3.929, 5.597], [0.001, 3.929, 5.597], [-3.102, 3.929, 5.597], [-7.756, 9.789, 6.101], [-4.653, 9.789, 6.101], [-1.55, 9.789, 6.101], [-10.858, 9.789, 6.101], [-1.55, 2.494, 6.101], [-9.308, 7.457, 7.158], [-6.205, 7.457, 7.158], [-3.102, 7.457, 7.158], [0.001, 0.162, 7.158], [0.001, 7.457, 7.158], [-7.756, 13.24, 7.527], [-7.756, 5.945, 7.527], [-4.653, 5.945, 7.527], [1.552, 5.945, 7.527], [-1.551, 5.945, 7.527], [-9.308, 11.744, 7.847], [-6.205, 11.744, 7.847], [-6.205, 4.449, 7.847], [0.001, 4.449, 7.847], [-3.102, 4.449, 7.847], [-7.757, 9.426, 8.99], [-4.654, 9.426, 8.99], [-1.551, 9.426, 8.99], [-10.86, 9.426, 8.99], [-1.551, 2.131, 8.99], [-9.308, 7.919, 9.308], [-6.206, 7.919, 9.308], [-3.103, 7.919, 9.308], [0.0, 0.624, 9.308], [0.0, 7.919, 9.308], [-10.858, 6.415, 9.622], [-7.756, 6.416, 9.621], [-4.654, 6.413, 9.619], [1.551, 6.413, 9.621], [-1.552, 6.412, 9.619], [-9.307, 11.411, 10.77], [-6.208, 11.418, 10.766], [-6.21, 4.116, 10.759], [-0.0, 4.106, 10.765], [-3.103, 4.104, 10.759], [-7.756, 9.917, 11.111], [-4.657, 9.917, 11.104], [-1.554, 9.911, 11.104], [-10.859, 9.908, 11.109], [-1.552, 2.608, 11.104], [-9.305, 8.381, 11.449], [-6.202, 8.39, 11.44], [-3.105, 8.39, 11.433], [-0.002, 1.081, 11.447], [-0.003, 8.382, 11.438], [-7.757, 13.387, 12.633], [-7.756, 6.104, 12.61], [-4.655, 6.087, 12.582], [1.547, 6.07, 12.609], [-1.554, 6.074, 12.581], [-9.309, 11.897, 12.949], [-6.204, 11.921, 12.943], [-6.205, 4.623, 12.921], [-0.001, 4.601, 12.936], [-3.105, 4.608, 12.916], [-7.747, 10.441, 13.164], [-4.656, 10.459, 13.171], [-4.657, 3.153, 13.168], [-10.859, 10.424, 13.158], [-1.55, 3.135, 13.175], [-9.305, 8.163, 14.464], [-12.399, 12.311, 15.165], [-6.162, 5.174, 15.162], [-6.249, 8.082, 14.402], [-9.293, 12.276, 15.182], [-9.284, 15.306, 14.44], [-1.538, 2.589, 16.039], [-3.063, 5.108, 15.137], [-3.159, 8.044, 14.367], [-4.775, 10.02, 16.031], [-9.308, 5.21, 15.181], [-0.037, 8.001, 14.391], [-4.705, 2.653, 16.05], [-8.812, 8.191, 17.879], [-10.075, 11.12, 17.974], [-4.249, 4.883, 18.077], [-5.522, 7.636, 17.832], [-6.848, 10.494, 18.067], [-7.882, 13.336, 17.884], [-12.085, 8.854, 18.134], [-0.891, 4.498, 18.184], [-2.078, 7.184, 17.466], [-3.29, 9.837, 18.433], [-7.66, 5.317, 18.006], [-11.069, 14.044, 17.401], [-3.079, 2.028, 18.397], [-10.411, 9.004, 20.677], [-11.604, 11.81, 20.677], [-5.876, 5.637, 20.677], [-7.069, 8.443, 20.677], [-8.263, 11.248, 20.677], [-9.456, 14.054, 20.677], [-1.341, 2.27, 20.677], [-2.534, 5.076, 20.677], [-3.728, 7.882, 20.677], [-4.921, 10.687, 20.677], [-9.217, 6.198, 20.677], [-0.386, 7.32, 20.677], [-4.682, 2.831, 20.677], [-8.899, 7.882, 23.24], [-10.092, 10.687, 23.24], [-4.364, 4.515, 23.24], [-5.558, 7.32, 23.24], [-6.751, 10.126, 23.24], [-7.944, 12.932, 23.24], [-12.241, 8.443, 23.24], [-1.023, 3.954, 23.24], [-2.216, 6.759, 23.24], [-3.41, 9.565, 23.24], [-7.706, 5.076, 23.24], [-11.286, 13.493, 23.24], [-3.171, 1.709, 23.24]]}, "work_of_adhesion_is_capped": "The calculated work to part is larger than the metal's own work of cohesion, so the work of adhesion is the latter. The work to part is the interface's, and a margin of under about 0.1 J/m² doesn't settle which would break first.", "notes_on_the_results": {"warnings": ["The first layer's atoms have moved sideways against one another by 0.9 Å in rms, so that layer has turned or rearranged under the rest of the film, and the results are for that structure. In PET-MAD this placing takes 2.44 J/m² to part, against a median of 2.44 for all 16."]}, "run_times": ["search of a film's placings with PET-MAD (127 atoms): 175 s on 16 vCPUs (AMD EPYC).", "r²SCAN+rVV10 relaxation of a slab, 6 runs (52 to 127 atoms): 95 to 1,176 s each on 16 vCPUs (AMD EPYC, Intel Xeon)."]}